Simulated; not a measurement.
{"property": "core-level binding energies and their shifts (XPS)", "surface": "bare NiAl(110)", "species": "CF3 (trifluoromethyl radical), adsorbed whole. Its C is bonded to 1 Al of the surface.", "structure_from": "r²SCAN+rVV10 in our DFT code relaxed it, after a search with a learned potential. It's the lowest structure found in which the adsorbate stays whole, but the search also met a lower product of a reaction. In that functional it lies at -1.49 eV from the clean slab and the free adsorbate.", "series": ["Core levels after adsorption of CFx on bare NiAl(110), changing the number of F", "Core levels after adsorption of CF3 on bare silicides and aluminides, changing the compound"], "slab": "The slab was cut from the bulk crystal, with 4 atomic layers. The lowest 2 are held at the bulk's places. Here its cell has 32 Ni, 32 Al, C and 3 F in all, on 0.92 nm², which makes 1.08 of the added species per nm².", "definition": "A binding energy is the energy that takes one electron out of that atom's core shell, with the other electrons relaxed and the nuclei held, as in the main line of an X-ray photoelectron spectrum (XPS). It counts from the Fermi level. For a shift from a gas, the clean face's work function is added. A shift is this line less the other, so that a positive one is a higher binding energy. Its initial-state part is the change in the depth of the shell's Kohn–Sham level without a hole, and its final-state part is the rest, which is negative where the hole is better screened. Satellites, multiplets and vibrations are left out.", "method": "Plane-wave PAW DFT in VASP 6.6.1, in r²SCAN, RPBE and PBEsol, all on that one structure, with a cutoff of 450 eV, real-space projectors, Gaussian smearing of 0.15 eV, a Γ-centred 3×3 mesh, and the Coulomb kernel cut off across the vacuum. The PAW files are Ni, Al_GW, C and F. Each energy is the difference of two self-consistent total energies, with and without the hole (ΔSCF). The hole is spherical and has no spin, and the rest of the core is frozen. The runs have no spin. The electron goes to the Fermi level. Our own classical correction, for a charge and its mirror image with the calculated dipole, takes out the repulsion of the hole's periodic images. Charges are Bader's, from critic2, and count the hole's own. They're only a rough guide to a shift, since a hole makes its atom's basin swell, and the border between two atoms of one element moves easily. So a species' gain of Bader electrons overstates what the hole draws from the slab, most of all where its atom is bonded to the surface. A bond here is a distance within about 0.4 Å of the sum of two covalent radii.", "scale": "The calculation gives only differences, so each functional is made to match one measured line of each element, which no shift depends on: C 1s at 290.84 eV in CH4 gas (as given by Wang and Chong, 2025); F 1s at 694.31 eV in HF gas (as given by Beach, 1985); Al 2p3/2 at 72.7 eV from the Fermi level in aluminium (as given by Preobrajenski et al., 2021); Ni 2p3/2 at 852.8 eV from the Fermi level in NiAl (as given by Hsu et al., 1988).", "known_errors": "Our lab check was on faces of metals, clean and with atoms or small molecules. r²SCAN missed 19 measured shifts of the substrate's own top atoms by 0.07 eV on average, or 20% of their mean size (RPBE by 0.06 eV and PBEsol by 0.06 eV), and by 0.1 at most, and had the right sign in 15 of the 15 of 0.2 eV or more. It missed 34 binding energies by 0.20 eV on average, or 0.05% (RPBE by 0.26 eV and PBEsol by 0.27 eV), and by 0.7 at most. In a change of those from one species or surface to another it missed by 0.29 eV, or 23% of the changes' mean size. That met our own marks. It had no case like this one, with such a species on this sort of substrate, so these values' errors may be larger. The scale of Al is set in a metallic crystal, and carries over to other materials less well. On such scales r²SCAN's binding energies of gases were off from measurements by -0.1 to +0.1 eV for Sn, -1.2 to -0.3 eV for Ti, -1.1 to -0.3 eV for Cr, +0.3 to +0.4 eV for Fe and +0.2 to +0.9 eV for Co (at most 0.3%), and no other element was tested. A distance between such a line and another element's has that error too, and shifts between like compounds should be surer. On the molecules by which we chose the PAW files, r²SCAN's shifts differed on average from those of all-electron PySCF, whose whole core relaxes, by 0.05 eV for C (1%; 10 molecules; 0.03 eV in the final-state part alone), 0.03 eV for F (3%; 8 molecules; 0.01 eV in the final-state part alone), 0.15 eV for Al (6%; 6 molecules; 0.09 eV in the final-state part alone) and 0.08 eV for Ni (8%; 3 molecules; 0.23 eV in the final-state part alone). In tests on Al, Cu or Ru, a line moved by 0.02 eV on average and 0.07 at most with the holes twice as far apart, at the same coverage (6 holes, in PBEsol); by 0.01 eV on average and 0.02 at most with a finer k-mesh (6 holes, in PBEsol); by 0.04 eV on average and 0.14 at most with a cutoff of 600 eV and exact projectors (6 holes, in r²SCAN). At the top of a tall species the holes' distance moved one by 0.11 eV. No thicker slab of a metal was tested. No shift of a surface species from a free molecule was checked against measurements, and such a one also has the error of the face's vacuum level. The lines are for this coverage, and include the field of the species in the other cells. In three PBEsol tests outside metals, a quarter of the coverage moved a line by 0.14 to 0.37 eV, or 14 to 27% of the species' change to the vacuum level. A line also depends on its structure: bonds 0.02 Å shorter moved one molecule's Hf 4f by 0.22 eV.", "substrate": {"about": "Its own lines are of a hole in a supercell of 128 atoms of the bulk crystal, at the slab's calculated lattice. The scales' crystals have lattices of their own, so even a pure metal's line can differ a little from the one that sets its scale.", "binding_energy_eV": {"Ni 2p3/2": {"r²SCAN": 852.87, "RPBE": 852.87, "PBEsol": 852.87}, "Al 2p3/2": {"r²SCAN": 72.42, "RPBE": 72.48, "PBEsol": 72.46}}, "clean_face's_work_function_eV": {"r²SCAN": 4.83, "RPBE": 4.62, "PBEsol": 4.81}, "work_function_with_the_species_in_r²SCAN_eV": 5.56}, "lines": [{"line": "C 1s", "atom": "C1", "which_is": "C in CF3, bonded to 3 F, and to Al of the surface", "atoms_like_it_with_itself": 1, "bond_lengths_ang": {"F": [1.36, 1.36, 1.37], "surface Al": [2.08]}, "height_over_the_clean_face's_outermost_heavy_atom_ang": 2.3, "binding_energy_eV": {"r²SCAN": 289.01, "RPBE": 288.88, "PBEsol": 289.02}, "shifts": [{"from": "free CH4's C bonded to 4 H", "eV": {"r²SCAN": 2.99, "RPBE": 2.66, "PBEsol": 2.99}, "initial-state_part_in_r²SCAN_eV": 6.02, "final-state_part_in_r²SCAN_eV": -3.03}], "in_r²SCAN": {"bader_charge_without_and_with_the_hole_e": [1.28, 0.75], "species'_gain_of_bader_electrons_with_the_hole": 0.36, "correction_for_the_hole's_images_already_included_eV": -0.07}}, {"line": "F 1s", "atom": "F2", "which_is": "F in CF3, bonded to C", "atoms_like_it_with_itself": 3, "bond_lengths_ang": {"C": [1.36]}, "height_over_the_clean_face's_outermost_heavy_atom_ang": 2.8, "binding_energy_eV": {"r²SCAN": 685.9, "RPBE": 685.93, "PBEsol": 686.0}, "shifts": [{"from": "free HF's F bonded to H", "eV": {"r²SCAN": -3.58, "RPBE": -3.77, "PBEsol": -3.5}, "initial-state_part_in_r²SCAN_eV": 0.3, "final-state_part_in_r²SCAN_eV": -3.88}], "in_r²SCAN": {"bader_charge_without_and_with_the_hole_e": [-0.69, 0.03], "species'_gain_of_bader_electrons_with_the_hole": 0.3, "range_of_the_like_atoms'_initial-state_shifts_from_this_one_eV": [0.0, 0.06], "correction_for_the_hole's_images_already_included_eV": -0.13}}, {"line": "Al 2p3/2", "atom": "Al3", "which_is": "surface Al bonded to 6 Ni and 2 Al, and to C of the species", "atoms_like_it_with_itself": 1, "bond_lengths_ang": {"Ni": [2.54, 2.54, 2.54, 2.54, 2.65, 2.65], "Al": [2.89, 2.9], "species C": [2.08]}, "height_over_the_clean_face's_outermost_heavy_atom_ang": 0.2, "binding_energy_eV": {"r²SCAN": 72.25, "RPBE": 72.33, "PBEsol": 72.31}, "shifts": [{"from": "the substrate's own line", "eV": {"r²SCAN": -0.17, "RPBE": -0.15, "PBEsol": -0.14}, "initial-state_part_in_r²SCAN_eV": -0.12, "final-state_part_in_r²SCAN_eV": -0.05}], "in_r²SCAN": {"bader_charge_without_and_with_the_hole_e": [1.79, 0.42], "correction_for_the_hole's_images_already_included_eV": 0.0}}], "agreement_of_the_functionals": {"shifts_whose_sign_they_agree_on": 3, "shifts_whose_sign_they_disagree_on": 0, "their_mean_span": "0.21 eV, or 9% of the shifts' mean size"}, "clean_face's_top_atoms'_binding_energies_in_r²SCAN_eV": ["Al bonded to 6 Ni and 4 Al, 0.0 Å deep: 72.25", "Al bonded to 8 Ni and 6 Al, 2.1 Å deep: 72.27"], "structure": {"about": "In Å, with z along the outward normal. The atoms with lines are numbered, and the rest of the species and the slab's nearest atoms follow.", "cell_ang": [[11.43, 0.0, 0.0], [-5.715, 8.082, 0.0], [0.0, 0.0, 19.0]], "atoms": ["C1 0.00 0.00 0.00", "F2 -0.58 1.10 0.56", "Al3 -0.07 0.00 -2.08", "F 1.28 -0.02 0.49", "F -0.62 -1.07 0.57", "Ni -1.54 -2.04 -2.47", "Ni -1.54 2.03 -2.47", "Ni 1.40 -2.04 -2.48", "Ni 1.40 2.03 -2.48", "Ni -1.48 0.00 -4.33", "Ni 1.34 0.00 -4.32", "Al 2.82 0.00 -2.26", "Al -2.96 0.00 -2.27", "Al -0.07 -2.03 -4.34", "Al -0.07 2.02 -4.34"]}, "run_times": ["the ground state of a slab in VASP, in PBEsol and then RPBE and then r²SCAN (68 atoms): 719 s on 16 vCPUs (AMD EPYC).", "a core hole of a slab in VASP, in PBEsol and then RPBE and then r²SCAN, 3 runs (68 atoms): 910 to 1,018 s each on 16 vCPUs (AMD EPYC, Intel Xeon)."]}